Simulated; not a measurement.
{"formula": "LaIrAs", "space_group": "I4_1md", "property": "electric field gradients and quadrupole couplings", "method": {"name": "r²SCAN", "program": "dft", "known_error": "These runs use's own PAW data, which differ from the ground state's."}, "notes": ["The gradients are for atoms at rest. Vzz is the tensor's principal value of largest size. A coupling is the size of eQVzz/h, for the isotope's tabulated quadrupole moment Q (Stone, IAEA, INDC(NDS)-0833, 2021).", "Spin–orbit coupling is left out, which can move the gradients at and beside Ir. In our tests it moved some heavy elements' by next to nothing, and Bi's in Bi₂Se₃ by over half."], "caution": "Some of these results are doubtful; see the notes after them.", "values": {"sites": {"La": {"Vzz_1e21_V_per_m2": 2.49, "asymmetry": 0.58, "isotope": "139La", "quadrupole_coupling_size_MHz": 12.4, "highest_NQR_line_MHz": 2.57}, "Ir": {"Vzz_1e21_V_per_m2": 38.5, "asymmetry": 0.24, "Vzz_axis": "at right angles to c", "isotope": "191Ir", "quadrupole_coupling_size_MHz": 759, "highest_NQR_line_MHz": 383}, "As": {"Vzz_1e21_V_per_m2": -1.94, "asymmetry": 0.04, "isotope": "75As", "quadrupole_coupling_size_MHz": 14.6, "highest_NQR_line_MHz": 7.31}}}, "structure": {"cell": {"a": 4.225, "c": 14.901}, "sites": [["La", "4a", 0, 0, 0], ["Ir", "4a", 0, 0, 0.4135], ["As", "4a", 0, 0, 0.5792]], "relaxed_in": "r²SCAN", "starting_structure": "a calculated one from the Materials Project"}, "ground_state": {"method": "r²SCAN", "program": "dft", "energy_above_hull_meV_per_atom": 56, "magnetic_order": "none"}, "notes_on_the_results": {"notes": ["By Löwdin's projections in the DFT code, Ir's d orbitals hold 8.18 electrons, and dxy + dx²−y² − (dxz + dyz)/2 − dz² is −0.20, with z along the axis of Vzz. These counts move charge from anions to cations, so they compare only between sites with like neighbours, and to about 0.03 electron. A positive imbalance makes Vzz more positive, but uneven p orbitals, which aren't counted, often outweigh it.", "The gradient at Ir is less sure than the known error says.", "At La and As, a coarser mesh of k-points may change the gradient by up to a quarter, or by 0.04 × 10²¹ V/m² where it is small."]}, "run_times": {"this_property": ["r²SCAN single point with electric field gradients (6 atoms, 3,087 k-points): 2.0 min on 4 vCPUs (Intel Xeon).", "r²SCAN single point with electric field gradients on a coarser k-mesh as a check (6 atoms, 1,728 k-points): 41 s on 4 vCPUs (Intel Xeon).", "r²SCAN single point (6 atoms, 800 k-points): 27 s on 4 vCPUs (AMD EPYC).", "Together these used 13 vCPU-minutes."]}}